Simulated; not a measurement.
{"formula": "Ca6ZnIn5", "space_group": "Cmmm", "property": "plasma frequency and Fermi velocity", "method": {"name": "r²SCAN", "program": "The DFT code and BoltzTraP2 26.3.1", "known_error": "In our tests on 28 metals, its plasma frequencies missed the measured ones by 13% in the median and were mostly too high, most of all in the magnets Fe and FeSn, at 1.7 and 2.6 times the measured."}, "notes": ["BoltzTraP2 interpolated the bands from 1881 irreducible k-points. The sums over the Fermi surface are at 300 K, without spin–orbit coupling. The plasma frequency is Drude's, unscreened. All electrons are taken to have one mean free path λ, which isn't calculated. Correlations that make electrons heavier are left out."], "values": {"plasma_frequency_eV": 5.25, "rms_fermi_velocity_1e5_m_per_s": 8.21, "resistivity_times_mean_free_path_1e-16_ohm_m2": 15.7, "lowest_plasma_frequency_eV": 4.2, "highest_plasma_frequency_eV": 5.71, "resistivity_times_mean_free_path_along_best_axis_1e-16_ohm_m2": 13.4, "resistivity_times_mean_free_path_along_worst_axis_1e-16_ohm_m2": 23.5}, "structure": {"cell": {"a": 5.373, "b": 16.125, "c": 7.678}, "sites": [["Ca", "4k", 0, 0, 0.2427], ["Ca", "8n", 0, 0.3367, 0.2465], ["Zn", "2b", 0.5, 0, 0], ["In", "2c", 0.5, 0, 0.5], ["In", "4i", 0, 0.1683, 0], ["In", "4j", 0, 0.1681, 0.5]], "relaxed_in": "r²SCAN", "starting_structure": "a calculated one from the Alexandria database"}, "ground_state": {"method": "r²SCAN", "program": "dft", "energy_above_hull_meV_per_atom": 15, "magnetic_order": "none"}, "notes_on_the_results": {"notes": ["The plasma frequency is 5.71 eV along b, 5.68 along a and 4.20 along c, with a root mean square of 5.25. On their own k-mesh, these sums have 0.43 states per eV and atom at the Fermi level.", "The resistivity times λ is 13.4 × 10⁻¹⁶ Ω m² along a, 13.5 along b and 23.5 along c, with a harmonic mean of 15.7."]}, "run_times": {"this_property": ["r²SCAN single point with band energies, 9 runs (12 atoms, 144 k-points): from 13 s (bands at 50 k-points) to 76 s (bands at 1,881 k-points) on 16 vCPUs (AMD EPYC), summing to 4.3 min.", "BoltzTraP2, band interpolation and Boltzmann transport, 5 runs (12 atoms, 8 bands): from 10 s (50 irreducible k-points) to 34 s (1,881 irreducible k-points) on 4 vCPUs (AMD EPYC), summing to 89 s.", "Together these used 76 vCPU-minutes."]}}